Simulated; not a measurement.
{"formula": "K2PtNp3O12", "space_group": "R-3m", "property": "band gap", "method": {"name": "HSE06, without phonons or spin–orbit coupling", "program": "dft", "known_error": "We have no test on such magnets, and in our tests on four magnetic dioxides of actinides HSE06 missed the measured gap by 0.3 eV on average."}, "notes": ["Spin–orbit coupling, which is left out, splits a partly filled f shell, and may change this gap markedly.", "Coordinates of k are in the reciprocal axes of the conventional cell.", "The remaining notes are on the crystal's structure and ground state.", "A partly filled 5f shell has several states in r²SCAN, and a calculation can end in one that is up to 0.1 eV per atom above the lowest, with another gap and another ranking of the magnetic orders.", "The ground state's moments on neptunium are the spins alone, without the orbital moments that spin–orbit coupling brings. The real moments on neptunium, and their order, may be quite different, or they may vanish.", "r²SCAN puts the filled 5f levels of neptunium too high and the empty ones too low, so the real gap may be much wider than r²SCAN's, as it was by 1.5 to 2 eV in our tests of three dioxides.", "r²SCAN can choose the wrong magnetic order, or give one to a crystal that really has none."], "caution": "The crystal's structure or ground state is in some doubt; see the notes after the results.", "structure": {"cell": {"a": 7.798, "c": 17.754}, "sites": [["K", "6c", 0, 0, 0.3496], ["Pt", "3a", 0, 0, 0], ["Np", "9d", 0.5, 0, 0.5], ["O", "18h", 0.1237, 0.8763, 0.9403], ["O", "18h", 0.1256, 0.8744, 0.1956]], "relaxed_in": "r²SCAN", "starting_structure": "a calculated one from the Alexandria database"}, "values": {"band_gap_eV": 2.58, "gap_type": "direct", "valence_top_at": "zone-boundary point k = (0, 0, 1.5)", "conduction_bottom_at": "zone-boundary point k = (0, 0, 1.5)", "least_direct_gap_eV": 2.58, "band_gap_with_spin_orbit_eV": null}, "ground_state": {"method": "r²SCAN", "program": "dft", "energy_above_hull_meV_per_atom": 71, "band_gap_eV": 1.37, "band_gap_with_spin_orbit_eV": 1.19, "magnetic_order": "ferrimagnetic", "kind_of_order_is_decided_in_this_method": false}, "notes_on_the_results": {"notes": ["Both edges belong to the majority spin.", "HSE06 with spin–orbit coupling isn't set up here for magnets. The change that the coupling makes in r²SCAN would leave a gap of 2.40 eV, but what it does to this partly filled shell there needn't hold in HSE06.", "The remaining notes are on the crystal's structure and ground state.", "The magnetic order is undecided, since the lowest states are too close to rank with confidence.", "The gap depends on the order: in r²SCAN and on the same k-points, another state, with opposed spins and no net moment, has a gap that is 0.07 eV wider."]}, "run_times": {"this_property": ["HSE06 single point with band energies, 2 runs (18 atoms, 3×3×3 k-mesh, bands at 5 k-points, spin-polarised): 4.1 to 6.7 min each on 16 vCPUs (Intel Xeon).", "PBEsol+U single point, 2 runs (18 atoms, 2×2×2 k-mesh, spin-polarised): 11 to 13 s each on 4 vCPUs (AMD EPYC).", "PBEsol+U search for the lowest filling of the orbitals (18 atoms, 2×2×2 k-mesh, spin-polarised, light settings): 20 s on 4 vCPUs (AMD EPYC).", "Together these used 2.9 vCPU-hours."]}}